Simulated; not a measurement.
{"formula": "CrSn(BO3)2", "space_group": "P-1", "property": "refractive index and optical absorption", "method": {"name": "r²SCAN+U by independent particles, moved to HSE06's gap, without excitons, local fields, phonons or spin–orbit coupling", "program": "dft", "known_error": "We have no test on magnets, and in our tests on 54 other crystals with direct gaps over 1.2 eV, it missed the refractive index measured below the gap by 3% on average."}, "notes": ["In a magnet one shift for all transitions is crude, and those within an ion's own shell, which colour many such crystals, are missing.", "The onsets share the error of HSE06's gap. In our tests on 44 magnetic insulators of 3d metals, HSE06 missed the measured gap, mostly an edge of absorption, by 0.7 eV on average, and was usually too wide.", "The remaining notes are on the crystal's structure and ground state.", "In our tests on oxides, the gap in r²SCAN with a U missed measured ones by 0.5 eV on average, and was about as often too wide as too narrow.", "r²SCAN+U can choose the wrong magnetic order, or give one to a crystal that really has none."], "structure": {"cell": {"a": 4.73, "b": 4.745, "c": 5.622, "alpha": 88.69, "beta": 67.62, "gamma": 61.85}, "sites": [["Cr", "1a", 0, 0, 0], ["Sn", "1g", 0, 0.5, 0.5], ["B", "2i", 0.4721, 0.7772, 0.2637], ["O", "2i", 0.1997, 0.0649, 0.2536], ["O", "2i", 0.2283, 0.2331, 0.742], ["O", "2i", 0.45, 0.5008, 0.2734]], "relaxed_in": "r²SCAN+U (U = 1 eV on Cr)", "starting_structure": "a calculated one from the Alexandria database"}, "values": {"refractive_index_at_long_wavelengths": 1.82, "electronic_permittivity": 3.32, "refractive_index_at_589_nm": 1.86, "refractive_index_at_589_nm_by_polarisation": {"at 11° from c": 1.79, "at 8° from b": 1.87, "at 25° from a": 1.9}, "birefringence_at_long_wavelengths": 0.094, "birefringence_at_589_nm": 0.109, "abbe_number": 30, "onset_of_direct_absorption_at_1_per_μm_eV": 3.15, "onset_above_band_gap_eV": 0.32, "onset_of_direct_absorption_at_10_per_μm_eV": 6.44, "direct_absorption_at_589_nm_per_μm": 0, "efficiency_of_an_ideal_solar_cell_0.5_μm_thick_by_direct_absorption_percent": 3.3}, "ground_state": {"method": "r²SCAN+U", "program": "dft", "energy_above_hull_meV_per_atom": 82, "magnetic_order": "antiferromagnetic"}, "notes_on_the_results": {"notes": ["Every transition is moved up by 1.25 eV, which makes the least direct gap 2.88 eV, as in HSE06. The band gap in HSE06 is 2.83 eV, and without phonons nothing is absorbed between the two.", "The transition across r²SCAN+U's least direct gap is forbidden or nearly so: its Kane energy 2|p|²/m is under 0.01 eV. No transition at that point up to 3.0 eV higher has a mean Kane energy of 1 eV.", "Some polarisation reaches 1 per μm at 3.01 eV, and at 4.47 eV all of them do, a spread of 1.45 eV. The first polarisation lies at 54° from a and the last at 29° from c, 67° apart.", "Up to 10 eV, the mean ε₂, smoothed by 0.1 eV, has peaks of 0.58 at 4.1 eV, 0.36 at 5.4 eV and 2.3 at 8.3 eV.", "Sunlight (AM1.5G) offers 2.9 mA/cm² above the band gap of 2.83 eV, of which a film 500 nm thick on a mirror, with no reflection at its front, absorbs 1.4 by direct transitions. With only the radiative loss of a perfect absorber with that gap, a film's efficiency would be 3.3%."]}, "run_times": {"this_property": ["HSE06 single point with band energies (20 atoms, 48 k-points, bands at 6 k-points, spin-polarised): 43 s on 16 vCPUs (AMD EPYC).", "r²SCAN+U single point with independent-particle optics (20 atoms, 192 k-points, 130 bands, k·p interpolation between the k-points, spin-polarised): 64 s on 16 vCPUs (AMD EPYC).", "r²SCAN+U single point with independent-particle optics (20 atoms, 192 k-points, 1 k-point for the optics, 37 empty bands, spin-polarised): 52 s on 16 vCPUs (AMD EPYC).", "Together these used 42 vCPU-minutes."]}}